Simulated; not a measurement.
{"formula": "BaAgTeF", "space_group": "P4/nmm", "property": "lattice thermal conductivity", "of": {"temperature_K": 600}, "method": {"name": "the phonons' Boltzmann equation with three-phonon, four-phonon and isotope scattering, and wave-like tunnelling between branches, on forces from r²SCAN+rVV10", "program": "The DFT code, phono3py 4.13 and FourPhonon 1.3, with our own scripts for the force constants", "known_error": "In our tests near 300 K, some in PBEsol, crystals that were too anharmonic for this method or had imaginary modes came out at 0.3 to 4 times the measured value."}, "notes": ["The crystal is taken as perfectly ordered, and any mixing of its elements on one kind of site, as in a solid solution, would usually lower the conductivity, and greatly if their masses differ widely.", "Wavevectors q are in the reciprocal axes of the conventional cell.", "The values leave out spin–orbit coupling.", "The remaining notes are on the crystal's structure and ground state.", "r²SCAN+rVV10 puts Cu's and Ag's filled d levels too high, so such a compound's gap is typically 0.6 to 1.1 eV too narrow, and can close.", "With spin–orbit coupling a gap in r²SCAN+rVV10 is usually too narrow, so it needn't be nearer the real one than the gap without."], "caution": "Some of these results are doubtful; see the notes after them.", "values": {"conductivity_W_per_m_K": null}, "structure": {"origin_choice": 2, "cell": {"a": 4.529, "c": 9.544}, "sites": [["Ag", "2a", 0.75, 0.25, 0], ["Ba", "2c", 0.25, 0.25, 0.3538], ["Te", "2c", 0.25, 0.25, 0.8129], ["F", "2b", 0.75, 0.25, 0.5]], "relaxed_in": "r²SCAN+rVV10", "starting_structure": "a calculated one from the Materials Project"}, "ground_state": {"method": "r²SCAN+rVV10", "program": "dft", "energy_above_hull_meV_per_atom": 0, "magnetic_order": "none"}, "notes_on_the_results": {"notes": ["The conductivity isn't settled, since in displacements as large as thermal motion's at 600 K the cubic forces are 34.9% of the harmonic ones, and we trust force constants of the lattice at rest only up to 30%. The fitted force constants give no imaginary phonon.", "Its phonons' widths are on average 32.1% of their frequencies, counting none as over 100%, where we trust this perturbation theory only up to 8%. Without four-phonon scattering, whose calculated rates are unsure once they are so high, the mean width would be 14.4%. The solution itself came to 0.29 W/(m K), as a mean over directions. That and the figures below may be far off, and count as no values. In our tests, crystals that were too anharmonic mostly came out at 0.4 to 0.9 times their measured conductivities, but CuI at 4 times. The force constants were fitted to the forces in 90 randomly displaced supercells, with Born charges found by perturbation theory with r²SCAN.", "By direction, the solution came to 0.33 W/(m K) in the plane of a and b, and 0.21 along c.", "The heat capacity is 1.68 MJ/(m³ K). In displacements as large as classical thermal motion's, the cubic forces are 35% of the harmonic ones. The strongest bonds set that figure, which says little of a loosely held atom. Over all the modes, most of which carry little heat, the phonons' widths are on average 32.1% of their frequencies, and would be 14.4% without four-phonon scattering. Four-phonon collisions make 39% of the scattering of those that carry the heat.", "Half of the heat is carried by phonons below 109 cm⁻¹, and nine tenths below 270, in a spectrum that reaches 318 and whose widest gap runs from 139 to 190. Half is carried by free paths of over 0.58 nm, in modes that hold 6.8% of the heat capacity. Half is carried by phonons that are faster than 1.1 km/s, and half by those that live longer than 0.45 ps. These medians follow whichever modes still carry the heat, so more scattering can raise them.", "By frequency, in steps of 50 cm⁻¹ from zero, the shares of the heat are 17, 29, 15, 2, 15 and 21%, with 1% above 300. By branch, counted from the lowest at each wavevector, the first 6 carry 3, 7, 5, 2, 1 and 1%, and the other 18 together 81%.", "These are the 8 modes with the largest shares of the heat on this mesh of 1,183 wavevectors, each with its number of equivalent wavevectors, its frequency, speed and lifetime, and their joint share: branch 24 at q = (1/13, 0, 1/7), ×8, 281 cm⁻¹, 8.1 km/s, 0.45 ps, 3.6%; branch 24 at q = (1/13, 1/13, 1/7), ×8, 270 cm⁻¹, 5.8 km/s, 0.76 ps, 3.1%; branch 24 at q = (2/13, 1/13, 3/7), ×16, 269 cm⁻¹, 3.8 km/s, 0.62 ps, 2.1%; branch 24 at q = (2/13, 0, 3/7), ×8, 274 cm⁻¹, 4.3 km/s, 0.73 ps, 1.6%; branch 24 at q = (1/13, 1/13, 2/7), ×8, 284 cm⁻¹, 5.3 km/s, 0.47 ps, 1.6%; branch 24 at q = (2/13, 0, 2/7), ×8, 270 cm⁻¹, 4.1 km/s, 0.73 ps, 1.5%; branch 2 at q = (1/13, 0, 0), ×4, 10 cm⁻¹, 1.7 km/s, 4.7 ps, 1.5%; branch 3 at q = (1/13, 0, 0), ×4, 21 cm⁻¹, 3.5 km/s, 1.0 ps, 1.4%. The modes nearest Γ also stand for the longer waves that the mesh misses, so their shares, and those of the lowest frequencies, depend on the mesh. The four-phonon rates are sampled at random, so the lifetime and share of a mode that is scattered mostly that way can be far off.", "It would be 115% higher without four-phonon scattering, the same with one isotope of each element, and the same by relaxation times, which treat every collision as resisting the flow. The rise without four-phonon scattering is more than those collisions' share suggests, partly since it rests on modes with little other scattering, which are sampled coarsely. Tunnelling between modes gives 55% of it, or 0.16 W/(m K), which is left out of the shares of the heat above. In grains of 100 nm, whose walls scatter every phonon, it is 0.28 W/(m K), or 97% as much. Of the heat in those grains, tunnelling aside, half is carried below 109 cm⁻¹ and nine tenths below 270, and the lowest three branches carry 14%. With the bulk crystal's tunnelling, the conductivity within such a grain is 0.32 W/(m K) along a, 0.32 along b and 0.20 along c. Tunnelling isn't calculated again for the mean values without four-phonon scattering, with one isotope of each element and in grains, but is held at 0.16 W/(m K).", "By the fitted force constants, the lowest optical mode at Γ is 33 cm⁻¹, moving the atoms mostly perpendicular to c, with 62% of its kinetic energy on Ag and 33% on Te; and the lowest mode of the waves that double the cell, at Z, is 17 cm⁻¹, moving the atoms mostly perpendicular to c, with 35% of its kinetic energy on Ag, 31% on Te and 30% on Ba. Under 40 cm⁻¹ the fit can be off by tens of cm⁻¹, and can hide a weak instability.", "At 600 K its phonons are strongly damped. Heat then also shifts their frequencies, which is left out, and can change the value by a third or more.", "A separate calculation of its harmonic spectrum, by frozen waves, found no imaginary mode at its own wavevectors."]}, "run_times": {"this_property": ["Drawing of randomly displaced supercells: 2 s on 4 vCPUs (Intel Xeon).", "r²SCAN+rVV10 single point, 42 runs: from 13 s (24 atoms, 6 k-points) to 47 s (32 atoms, 6 k-points) on 4 vCPUs (AMD EPYC), summing to 14 min.", "r²SCAN+rVV10 single point, 52 runs: from 7 s (40 atoms, 6 k-points) to 19 s (40 atoms, 2×2×2 k-mesh) on 16 vCPUs (AMD EPYC), summing to 10 min.", "r²SCAN DFPT permittivity and Born charges with their ground state (8 atoms, 72 k-points, further k-points of its own for the field's response): 64 s on 4 vCPUs (AMD EPYC).", "phono3py and FourPhonon, phonon Boltzmann transport with three-phonon scattering and randomly sampled four-phonon processes, after a fit of force constants to given forces (8 atoms, 1,183 three-phonon q-points): 2.6 min on 16 vCPUs (AMD EPYC).", "Together these used 4.5 vCPU-hours."]}}